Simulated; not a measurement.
{"formula": "Fr2PoBr4Cl2", "space_group": "I4/mmm", "property": "refractive index and optical absorption", "method": {"name": "r²SCAN with spin–orbit coupling, by independent particles, with the shift that would give HSE06's gap without the coupling, and without excitons, local fields or phonons", "program": "dft", "known_error": "In our tests it missed 15 measured gaps of compounds of Tl, Pb or Bi by 0.4 eV on average, mostly too low, and eight refractive indices were 4% too high."}, "notes": ["Each transition is smeared by 0.1 eV, which limits how well an onset is placed.", "The remaining notes are on the crystal's structure and ground state.", "Nearly all the compounds of Fr and Po from which the hull is built are copies of like elements' compounds, so a missing competing phase is likelier than usual.", "Without spin–orbit coupling, the gap in r²SCAN+rVV10 of a compound of Pb, Bi or Po can be far wider than the real one, as it is in PbTe and Bi₂Te₃.", "With spin–orbit coupling a gap in r²SCAN+rVV10 is usually too narrow, so it needn't be nearer the real one than the gap without."], "structure": {"cell": {"a": 7.696, "c": 10.942}, "sites": [["Fr", "4d", 0, 0.5, 0.25], ["Po", "2a", 0, 0, 0], ["Br", "8h", 0.2543, 0.2543, 0], ["Cl", "4e", 0, 0, 0.2393]], "relaxed_in": "r²SCAN+rVV10", "starting_structure": "a guess, made by putting other elements into another crystal's structure, with its cell estimated from like compounds, by learned potentials and a fit to DFT's volumes"}, "values": {"refractive_index_at_long_wavelengths": 2.11, "electronic_permittivity": 4.46, "refractive_index_at_589_nm": 2.33, "refractive_index_at_589_nm_by_polarisation": {"across c": 2.42, "along c": 2.14}, "birefringence_at_long_wavelengths": 0.153, "birefringence_at_589_nm": 0.279, "abbe_number": null, "onset_of_direct_absorption_at_1_per_μm_eV": 2.71, "onset_above_band_gap_eV": 0.22, "onset_of_direct_absorption_at_10_per_μm_eV": 2.8, "direct_absorption_at_589_nm_per_μm": 0, "efficiency_of_an_ideal_solar_cell_0.5_μm_thick_by_direct_absorption_percent": 8.2}, "ground_state": {"method": "r²SCAN+rVV10", "program": "dft", "energy_above_hull_meV_per_atom": 4, "magnetic_order": "none"}, "notes_on_the_results": {"notes": ["Every transition is moved up by 0.44 eV, which without the coupling would make the least direct gap 3.68 eV, as in HSE06. The coupling narrows r²SCAN's least direct gap by 1.03 eV, to 2.21 eV, which the shift makes 2.65 eV. It narrows r²SCAN's band gap by 0.84 eV, and the same change turns the 3.33 eV in HSE06 into 2.48 eV.", "The polarisations' onsets lie close together: their spread, from where one reaches 1 per μm to where all do, is 0.05 eV.", "Up to 10 eV, the mean ε₂, smoothed by 0.1 eV, has peaks of 6.4 at 3.0 eV, 4.5 at 4.7 eV, 3.0 at 6.2 eV and 4.5 at 9.2 eV.", "The mean index rises by 0.3366 from 656 to 486 nm, for an Abbe number of 3.9, which doesn't count, since the crystal absorbs at or near those wavelengths.", "Sunlight (AM1.5G) offers 6.4 mA/cm² above the band gap of 2.48 eV, of which a film 500 nm thick on a mirror, with no reflection at its front, absorbs 4.1 by direct transitions. With only the radiative loss of a perfect absorber with that gap, a film's efficiency would be 8.2%.", "Without the coupling, by the same functional and shift, absorption would reach 1 per μm at 3.68 eV, which is 0.35 eV above its band gap of 3.33 eV; the index at 589 nm would be 2.16; the Abbe number would be 12.2; a film's efficiency would be 0.6%."]}, "run_times": {"this_property": ["r²SCAN single point, 2 runs (9 atoms): 8 s (3×3×3 k-mesh) and 15 s (5×5×5 k-mesh) on 4 vCPUs (Intel Xeon).", "r²SCAN single point with band energies, 2 runs (9 atoms, 3×3×3 k-mesh): 17 s (bands at 34 k-points) and 20 s (bands at 44 k-points) on 4 vCPUs (Intel Xeon).", "HSE06 single point with band energies (9 atoms, 3×3×3 k-mesh, bands at 5 k-points): 17 s on 16 vCPUs (Intel Xeon).", "r²SCAN+SOC single point with band energies (9 atoms, 3×3×3 k-mesh, with a search for the band edges over many further k-points): 92 s on 16 vCPUs (Intel Xeon).", "r²SCAN+SOC single point with independent-particle optics (9 atoms, 75 k-points, 4,800-point k-mesh for the optics, 112 empty bands): 30 min on 32 vCPUs (Intel Xeon).", "r²SCAN single point with independent-particle optics (9 atoms, 75 k-points, 4,800-point k-mesh for the optics, 56 empty bands): 3.4 min on 16 vCPUs (Intel Xeon).", "r²SCAN single point with independent-particle optics (9 atoms, 75 k-points, 56 empty bands, k·p interpolation between the k-points): 2.8 min on 4 vCPUs (Intel Xeon).", "Together these used 17 vCPU-hours."]}}